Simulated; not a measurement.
{"formula": "Rb3Ga(IO3)6", "space_group": "P-1", "property": "relaxed structure and formation energy", "method": {"name": "r²SCAN", "program": "our DFT code", "known_error": "On oxides and halides in our tests, it missed measured formation enthalpies by 0.07 eV per atom and volumes by 1% on average. Its competing phases and elements may have used any of our builds. Put on one zero, their energies agreed within 0.13 meV per atom in nine of ten, but about one magnetic run in fifty ended in another state."}, "notes": ["A learned potential took the relaxation's first steps, and DFT finished it. No distortion of lower symmetry was looked for, except any that an order of spins or orbitals brings, so the crystal may be unstable against one.", "The values with spin–orbit coupling rest on a further run, with no atom moved. All the others leave it out. In our tests on six compounds, our DFT code and VASP differed by 0.01 eV per atom on average in the coupling's effect on the formation energy.", "The hull is built from a list of measured and predicted phases of these elements, in the same method. Most of those were relaxed by a learned potential and then loosely by DFT, which in a few left the potential's cell as it was.", "A label such as Rb1 counts that element's sites, in the structure's order.", "The formation energy is relative to bcc Rb, α-Ga, solid I₂ and O₂ molecules.", "Our list of phases has no other structure of this formula, so none was compared.", "The gap in r²SCAN is typically 20 to 30% too narrow, by our tests."], "values": {"formation_energy_eV_per_atom": -0.826, "energy_above_hull_meV_per_atom": 2, "cohesive_energy_eV_per_atom": 3.1, "band_gap_eV": 3.22, "gap_is_direct": false, "least_direct_gap_eV": 3.49, "density_g_per_cm3": 4.8, "volume_Å3_per_atom": 16.99, "magnetic_order": "none", "formation_energy_with_spin_orbit_eV_per_atom": -0.812, "band_gap_with_spin_orbit_eV": 3.17, "least_direct_gap_with_spin_orbit_eV": 3.44, "dimensions_of_bonding": 3, "is_polar": false, "nearest_neighbours_Å": {"I–O": 1.8, "Ga–O": 1.97, "Rb–O": 2.78}, "neighbours": {"Rb1": "8 O (4 at 2.78 to 2.80 and 4 at 3.21 to 3.26 Å) [2 more O at 3.68 Å]", "Rb2": "8 O at 2.85 to 3.09 Å", "Ga": "6 O (2 at 1.97, 2 at 1.99 and 2 at 2.04 Å) [GaO₆ octahedron, angles 85 to 95°]", "I1, I2 and I3": "3 O at 1.80 to 1.87 Å [IO₃ trigonal pyramid]", "O1 and O6": "1 I at 1.80 to 1.83 Å and 1 Rb at 2.96 to 3.08 Å", "O2, O4, O5 and O7": "1 I at 1.81 Å and 2 Rb at 2.78 to 3.09 Å", "O3 and O8": "1 I at 1.86 to 1.87 Å, 1 Ga at 1.99 to 2.04 Å (I–O–Ga 138°) and 1 Rb at 3.21 to 3.26 Å", "O9": "1 I at 1.84 Å and 1 Ga at 1.97 Å (I–O–Ga 147°)"}, "shortest_distances_of_other_pairs_Å": {"Rb–Rb": 3.78}, "lowest_mixture_of_other_formulas": [{"formula": "RbIO3", "space_group": "R3m", "share_of_atoms": 0.536, "formation_energy_eV_per_atom": -1.006, "structure_is_from": "the Materials Project"}, {"formula": "Ga(IO3)3", "space_group": "P6_3", "share_of_atoms": 0.464, "formation_energy_eV_per_atom": -0.623, "structure_is_from": "the Materials Project"}], "energy_above_that_mixture_meV_per_atom": 2}, "structure": {"cell": {"a": 7.045, "b": 7.045, "c": 10.645, "alpha": 88.31, "beta": 70.58, "gamma": 73.18}, "sites": [["Rb", "1a", 0, 0, 0], ["Rb", "2i", 0.1671, 0.0214, 0.6028], ["Ga", "1e", 0.5, 0.5, 0], ["I", "2i", 0.0191, 0.5317, 0.8121], ["I", "2i", 0.4087, 0.4475, 0.3562], ["I", "2i", 0.448, 0.947, 0.1871], ["O", "2i", 0.0367, 0.5469, 0.3279], ["O", "2i", 0.0879, 0.2009, 0.184], ["O", "2i", 0.1917, 0.5365, 0.0512], ["O", "2i", 0.2849, 0.1652, 0.8151], ["O", "2i", 0.3042, 0.8386, 0.3295], ["O", "2i", 0.3381, 0.5712, 0.6244], ["O", "2i", 0.4095, 0.1932, 0.3861], ["O", "2i", 0.4342, 0.7937, 0.0532], ["O", "2i", 0.4798, 0.5942, 0.8272]], "relaxed_in": "r²SCAN", "before_relaxation": {"source": "a guess, made by putting other elements into another crystal's structure, and relaxing or resizing it with learned potentials", "space_group": "P-1", "cell": {"a": 6.998, "b": 7.002, "c": 10.622, "alpha": 88.11, "beta": 71.53, "gamma": 73.2}, "sites": [["Rb", "1a", 0, 0, 0], ["Rb", "2i", 0.1643, 0.0267, 0.6017], ["Ga", "1e", 0.5, 0.5, 0], ["I", "2i", 0.0191, 0.5365, 0.8107], ["I", "2i", 0.412, 0.4478, 0.3564], ["I", "2i", 0.4496, 0.9477, 0.1872], ["O", "2i", 0.0439, 0.5441, 0.3287], ["O", "2i", 0.0867, 0.192, 0.1895], ["O", "2i", 0.1914, 0.53, 0.0498], ["O", "2i", 0.2798, 0.169, 0.8145], ["O", "2i", 0.3059, 0.8355, 0.3298], ["O", "2i", 0.3315, 0.5705, 0.621], ["O", "2i", 0.4137, 0.1886, 0.3857], ["O", "2i", 0.4309, 0.7969, 0.0511], ["O", "2i", 0.4725, 0.5939, 0.828]]}}, "notes_on_the_results": {"notes": ["Through its 6 O, Ga shares corners with 6 I. Through its 3 O, each I shares a corner with 1 Ga. That count leaves out Rb.", "The relaxed crystal is itself among the listed phases, one built by analogy with a form of Rb₃InI₆O₁₈.", "No moments survive from a start with parallel spins.", "The band gap is indirect, from the zone-boundary point k = (0, 0, 0.5) to a point near k = (0.56, 0.43, 0.31). The least direct gap lies at a point near k = (0.52, 0.47, 0.28). Here k is in the reciprocal axes of the conventional cell."]}, "run_times": {"relaxation_and_ground_state": ["The learned potential PET-MAD, first guess at the structure, which DFT may not use (28 atoms): 12 s on 4 vCPUs (AMD EPYC).", "Our DFT code, r²SCAN single point, 2 runs (28 atoms): 34 s (90 k-points) and 39 s (24 k-points, spin-polarised) on 16 vCPUs (Intel Xeon).", "Our DFT code, r²SCAN single point (28 atoms, 18 k-points): 32 s on 4 vCPUs (Intel Xeon).", "Our DFT code, r²SCAN relaxation (28 atoms, 24 k-points, 7 steps): 25 s on 16 vCPUs (Intel Xeon).", "Our DFT code, r²SCAN single point with band energies, 4 runs (28 atoms, 24 k-points): from 13 s (bands at 15 k-points) to 41 s (bands at 91 k-points) on 16 vCPUs (Intel Xeon), summing to 90 s.", "Our DFT code, r²SCAN+SOC single point with band energies (28 atoms, 18 k-points, bands at 15 k-points): 27 s on 16 vCPUs (Intel Xeon).", "Together these used 60 vCPU-minutes."]}}